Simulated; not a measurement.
{"formula": "ZnMnTi2O6", "space_group": "R3", "property": "orbital make-up of the electronic states", "method": {"name": "r²SCAN+U (U = 1.7 eV on Mn and 1.4 eV on Ti), with Löwdin's projections of the states", "program": "our DFT code", "known_error": "In our tests on eleven compounds of Cr to Ni, VASP's U, which acts on other orbitals than our DFT code's, gave the d states 1 to 9 points more of the valence edge, in one made the lowest empty state another band's, and moved the d states' centre up by up to 0.4 eV and the anion's p down by up to 0.6 in the five where those were compared, while another choice of orbitals often changes a share by 10 to 60% of itself."}, "notes": ["Our DFT code projects the states on free atoms' orbitals, made orthogonal by Löwdin's method, and our own script averages over energy, so counts and shares are approximate.", "A shell's centre is the mean energy of the middle 80% of its filled states, over all its element's atoms, and its marks are the means around their 10% and 90% points. Its count includes its share of the bonds, so a formally empty shell has one too.", "What a shell has below the lowest energy that is counted, as in the 2s bands of N, O and F, is left out, so its count can be short.", "In our tests against measurement (in arXiv:1505.05245 and arXiv:2007.11150), r²SCAN put the d states of Zn and Cd 1.6 to 3.2 eV too high.", "Energies are from the valence-band top, and states are counted down to −12 eV, or −17 for Zn 3d. A shell may have gaps between its marks, so its centre is a mean and needn't be a level. Weight in a distant band can pull a mark far out, and the centre too.", "The U lowers the filled states of the shell that it acts on and raises the empty ones, so these figures depend on its size.", "The shares of the highest filled and the lowest empty state are means over any states that are degenerate with them. Those within 0.3 eV can differ, since a flatter band nearby can outweigh that state.", "The rest of the states lies in shells that aren't named, such as most elements' outer s, or in no orbital, as between the atoms. Most metals' empty p shells aren't projected on, so their neighbours' counts and shares take in part of that weight.", "The remaining notes are on the crystal's structure and ground state.", "In our tests on oxides of divalent Mn or Ni, the gap in r²SCAN with a U was mostly too narrow, by up to 1.8 eV.", "r²SCAN+U can choose the wrong magnetic order, or give one to a crystal that really has none."], "structure": {"cell": {"a": 5.115, "c": 14.069}, "sites": [["Zn", "3a", 0, 0, 0], ["Mn", "3a", 0, 0, 0.2786], ["Ti", "3a", 0, 0, 0.4914], ["Ti", "3a", 0, 0, 0.7855], ["O", "9b", 0.0153, 0.6481, 0.0602], ["O", "9b", 0.0479, 0.3501, 0.5499]], "relaxed_in": "r²SCAN+U (U = 1.7 eV on Mn and 1.4 eV on Ti)", "starting_structure": "a calculated one from the Materials Project"}, "values": {"filled_shells": {"Zn 3d": {"electrons_per_atom": 9.9, "centre_eV": -5.45, "lower_mark_eV": -6.2, "upper_mark_eV": -3.2}, "Mn 3d": {"electrons_per_atom": 5.1, "centre_eV": -2.3, "lower_mark_eV": -5.0, "upper_mark_eV": -0.2}, "Ti 3d": {"electrons_per_atom": 1.9, "centre_eV": -4.16, "lower_mark_eV": -6.0, "upper_mark_eV": -1.8}, "O 2p": {"electrons_per_atom": 5.0, "centre_eV": -3.6, "lower_mark_eV": -5.9, "upper_mark_eV": -1.7}}, "shares_within_0.3_eV_of_the_valence_band_top_percent": {"Mn 3d": 50, "O 2p": 39, "Ti 3d": 8, "the rest": 3}, "shares_within_0.3_eV_of_the_conduction_band_bottom_percent": {"Ti 3d": 81, "O 2p": 11, "Mn 3d": 2, "the rest": 7}, "shares_of_the_highest_filled_state_percent": {"Mn 3d": 49, "O 2p": 43, "Ti 3d": 5, "the rest": 3}, "shares_of_the_lowest_empty_state_percent": {"Ti 3d": 80, "O 2p": 8, "Mn 3d": 2, "the rest": 10}}, "ground_state": {"method": "r²SCAN+U", "program": "our DFT code", "energy_above_hull_meV_per_atom": 9, "magnetic_order": "antiferromagnetic"}, "run_times": {"this_property": ["Our DFT code, r²SCAN+U single point with density of states (20 atoms, 100 k-points, 880-point k-mesh for the density of states, spin-polarised): 4.0 min on 16 vCPUs (AMD EPYC)."]}}